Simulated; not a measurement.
{"formula": "LaNiTeO6", "space_group": "C2", "property": "infrared spectrum", "method": {"name": "r²SCAN+U (U = 2.4 eV on Ni), from the harmonic vibrations at Γ and the Born charges, with those charges from Berry phases, and with the electronic permittivity in HSE06", "program": "dft", "known_error": "In our tests of r²SCAN on 200 measured infrared and Raman lines of 41 crystals, half of the frequencies were within 1.6% and nine in ten within 7%, soft ones worst, but no intensity was compared with a measurement; none of those tests was on a magnet."}, "notes": ["In our tests HSE06's electronic permittivity was 5% below the measured one in MnO, and 7 to 25% below PBEsol+U's in four oxides.", "By symmetry, the optical modes are 11A + 13B, seen in both Raman and infrared spectra.", "Only a few kinds of bond are examined in naming a mode's motion, so it may also stretch others.", "The lines are at their harmonic, transverse frequencies. Stability away from Γ wasn't calculated. Intensities are areas, averaged over directions and for a mole of the formula as it's written. A relative one has the largest as 100. Brackets give the direction of the field that is absorbed. Only the main shares of the kinetic energy are given.", "The values leave out spin–orbit coupling.", "The remaining notes are on the crystal's structure and ground state.", "In our tests on oxides, the gap in r²SCAN with a U missed measured ones by 0.5 eV on average, and was about as often too wide as too narrow.", "r²SCAN+U can choose the wrong magnetic order, or give one to a crystal that really has none."], "caution": "The crystal's structure or ground state is in some doubt; see the notes after the results.", "values": {"infrared_active_lines": 24, "strongest_line_cm-1": 524, "its_intensity_km_per_mol": 1118, "total_intensity_km_per_mol": 6420, "highest_polar_longitudinal_frequency_cm-1": 741, "lines": [{"frequency_cm-1": 117, "symmetry": "A (∥ b)", "relative_intensity": 18, "raman_active": true, "kinetic_energy": "La 65%, O 15%"}, {"frequency_cm-1": 118, "symmetry": "B (⊥ b)", "relative_intensity": 18, "raman_active": true, "kinetic_energy": "La 63%, O 19%"}, {"frequency_cm-1": 136, "symmetry": "B (⊥ b)", "relative_intensity": 20, "raman_active": true, "kinetic_energy": "La 52%, O 35%"}, {"frequency_cm-1": 196, "symmetry": "B (⊥ b)", "relative_intensity": 2, "raman_active": true, "kinetic_energy": "O 66%, Ni 22%"}, {"frequency_cm-1": 214, "symmetry": "B (⊥ b)", "relative_intensity": 16, "raman_active": true, "kinetic_energy": "Ni 37%, O 31%, Te 29%"}, {"frequency_cm-1": 236, "symmetry": "A (∥ b)", "relative_intensity": 7, "raman_active": true, "kinetic_energy": "O 97%"}, {"frequency_cm-1": 264, "symmetry": "B (⊥ b)", "relative_intensity": 31, "raman_active": true, "kinetic_energy": "O 80%"}, {"frequency_cm-1": 270, "symmetry": "B (⊥ b)", "relative_intensity": 37, "raman_active": true, "kinetic_energy": "O 76%, Te 18%"}, {"frequency_cm-1": 301, "symmetry": "A (∥ b)", "relative_intensity": 10, "raman_active": true, "kinetic_energy": "O 86%"}, {"frequency_cm-1": 323, "symmetry": "B (⊥ b)", "relative_intensity": 3, "raman_active": true, "kinetic_energy": "Ni 50%, Te 28%, O 21%"}, {"frequency_cm-1": 334, "symmetry": "A (∥ b)", "relative_intensity": 0, "raman_active": true, "kinetic_energy": "O 96%"}, {"frequency_cm-1": 350, "symmetry": "A (∥ b)", "relative_intensity": 16, "raman_active": true, "kinetic_energy": "Ni 36%, Te 32%, O 31%"}, {"frequency_cm-1": 396, "symmetry": "B (⊥ b)", "relative_intensity": 79, "raman_active": true, "kinetic_energy": "O 81%, Te 16%"}, {"frequency_cm-1": 424, "symmetry": "A (∥ b)", "relative_intensity": 15, "raman_active": true, "kinetic_energy": "O 82%, Ni 17%"}, {"frequency_cm-1": 439, "symmetry": "B (⊥ b)", "relative_intensity": 2, "raman_active": true, "kinetic_energy": "O 96%", "motion": "stretches Ni–O"}, {"frequency_cm-1": 524, "symmetry": "A (∥ b)", "relative_intensity": 100, "raman_active": true, "kinetic_energy": "O 78%, Ni 20%", "motion": "stretches Ni–O"}, {"frequency_cm-1": 557, "symmetry": "B (⊥ b)", "relative_intensity": 6, "raman_active": true, "kinetic_energy": "O 95%", "motion": "stretches Te–O and Ni–O"}, {"frequency_cm-1": 568, "symmetry": "A (∥ b)", "relative_intensity": 21, "raman_active": true, "kinetic_energy": "O 97%", "motion": "stretches Te–O"}, {"frequency_cm-1": 571, "symmetry": "B (⊥ b)", "relative_intensity": 70, "raman_active": true, "kinetic_energy": "O 75%, Ni 21%", "motion": "stretches Ni–O"}, {"frequency_cm-1": 577, "symmetry": "A (∥ b)", "relative_intensity": 0, "raman_active": true, "kinetic_energy": "O 100%", "motion": "stretches Ni–O and Te–O"}, {"frequency_cm-1": 615, "symmetry": "B (⊥ b)", "relative_intensity": 63, "raman_active": true, "kinetic_energy": "O 88%", "motion": "stretches Te–O"}, {"frequency_cm-1": 677, "symmetry": "A (∥ b)", "relative_intensity": 10, "raman_active": true, "kinetic_energy": "O 95%", "motion": "stretches Te–O"}, {"frequency_cm-1": 681, "symmetry": "B (⊥ b)", "relative_intensity": 21, "raman_active": true, "kinetic_energy": "O 93%", "motion": "stretches Te–O"}, {"frequency_cm-1": 722, "symmetry": "A (∥ b)", "relative_intensity": 8, "raman_active": true, "kinetic_energy": "O 99%", "motion": "stretches Te–O"}]}, "structure": {"cell": {"a": 5.211, "b": 8.67, "c": 5.25, "beta": 91.53}, "sites": [["La", "2a", 0, 0, 0], ["Ni", "2b", 0, 0.6725, 0.5], ["Te", "2b", 0, 0.336, 0.5], ["O", "4c", 0.1257, 0.509, 0.7034], ["O", "4c", 0.1738, 0.1968, 0.7231], ["O", "4c", 0.1887, 0.8226, 0.6947]], "relaxed_in": "r²SCAN+U (U = 2.4 eV on Ni)", "starting_structure": "a calculated one from the Alexandria database"}, "ground_state": {"method": "r²SCAN+U", "program": "dft", "energy_above_hull_meV_per_atom": 0, "magnetic_order": "ferromagnetic", "kind_of_order_is_decided_in_this_method": false}, "notes_on_the_results": {"notes": ["The Born charges, as means over directions and each element's atoms, are 4.65 for La, 2.23 for Ni, 5.18 for Te and −2.01 for O. A line's dipole needn't follow from the mean Born charges, since their principal values run from 3.88 to 5.64 for La, from 1.42 to 2.74 for Ni, from 3.42 to 6.38 for Te and from −2.93 to −0.87 for O.", "The remaining notes are on the crystal's structure and ground state.", "The magnetic order is undecided, since the lowest states are too close to rank with confidence.", "The gap depends on the order: in r²SCAN+U and on the same k-points, another state, with opposed spins and no net moment, has a gap that is 0.11 eV wider."]}, "run_times": {"this_property": ["r²SCAN+U finite-difference Γ-point phonons with their ground state (9 atoms, 180 k-points, spin-polarised): 5.2 min on 16 vCPUs (Intel Xeon).", "r²SCAN+U single point with Berry-phase polarisation, 31 runs (9 atoms, 448 k-points, spin-polarised): 17 to 98 s each on 16 vCPUs, summing to 16 min.", "HSE06 single point (9 atoms, 72 k-points, spin-polarised): 28 min on 16 vCPUs (Intel Xeon).", "HSE06 DFPT permittivity and Born charges with their ground state (9 atoms, 72 k-points, further k-points of its own for the field's response, spin-polarised): 2.8 min on 32 vCPUs (AMD EPYC).", "Together these used 15 vCPU-hours."]}}